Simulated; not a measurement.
{"formula": "HfNi2Pt", "space_group": "P4/mmm", "property": "surface energy and work function", "of": {"face": "(1 0 0)", "terminations": ["NiPt, with HfNi at 1.92 Å beneath it as cut", "HfNi, with NiPt at 1.92 Å beneath it as cut"]}, "method": {"name": "r²SCAN on a slab", "program": "dft", "known_error": "In our r²SCAN tests, work functions were 0.2 eV too low on average and up to 0.7 (37 faces of 16 crystals), and five elements' mean surface energies within 21% of measurement; compounds' are untested."}, "notes": ["The slab has no spin, so any moment that Ni would take up at the face is left out.", "The surface stress is rough: in our test on one face of a metal, it went from 0.8 to 1.9 N/m with the mesh and the thickness.", "The cut breaks 13.9 Hf–Ni (2.68 Å), 13.9 Hf–Pt (2.72 Å), 13.9 Ni–Ni (2.72 Å) and 13.9 Ni–Pt (2.68 Å) bonds per nm², for the two new faces together.", "The slab's two sides differ, so its energy and stress are their means, and any pair of numbers is in the order of the terminations.", "The slab is bare and stoichiometric. A learned potential (PET-OMat) chose its cut and starting positions, from which r²SCAN relaxed it, with its middle held. A reconstruction may have been missed, and no other thickness was tried.", "The values leave out spin–orbit coupling."], "structure": {"cell": {"a": 3.844, "c": 3.746}, "sites": [["Hf", "1a", 0, 0, 0], ["Ni", "2e", 0, 0.5, 0.5], ["Pt", "1c", 0.5, 0.5, 0]], "relaxed_in": "r²SCAN", "starting_structure": "a calculated one from the Alexandria database", "slab": {"atoms": 16, "thickness_A": 15.4, "surface_cell": {"a": 3.75, "b": 3.84, "gamma": 90.0}}}, "values": {"mean_surface_energy_J_per_m2": 2.44, "work_function_eV": [4.82, 4.26], "mean_tensile_surface_stress_averaged_over_directions_N_per_m": 3.5, "outer_atoms_move_out_from_slab_middle_A": [{"Ni": -0.11, "Pt": -0.06}, {"Hf": 0.07, "Ni": -0.2}]}, "ground_state": {"method": "r²SCAN", "program": "dft", "energy_above_hull_meV_per_atom": 7, "magnetic_order": "none"}, "notes_on_the_results": {"notes": ["The remaining notes are on the crystal's structure and ground state.", "The crystal lies 7 meV per atom above another structure of this formula, one built by analogy with a form of HfTiNi₂, in space group Cmcm."]}, "run_times": {"this_property": ["The learned potential PET-OMat, first guess at the structure, which DFT may not use (4 atoms): 10 s on 4 vCPUs (AMD EPYC).", "The learned potential PET-OMat, screening and relaxations of candidate slabs, 3 runs (at most 112 atoms): from 28 s (1 face) to 67 s (13 faces) on 16 vCPUs, summing to 2.1 min.", "r²SCAN relaxation in a fixed cell, 3 runs (cell with vacuum): from 10 s (16 atoms, 100 k-points, 3 steps) to 46 s (28 atoms, 49 k-points, 4 steps) on 16 vCPUs, summing to 89 s.", "r²SCAN single point, 2 runs (cell with vacuum): 54 s (28 atoms, 121 k-points) and 55 s (16 atoms, 225 k-points) on 16 vCPUs (Intel Xeon).", "r²SCAN single point, 4 runs: from 19 s (4 atoms, 4,050 k-points) to 92 s (16 atoms, 225 k-points, cell with vacuum) on 4 vCPUs (Intel Xeon), summing to 3.0 min.", "Together these used 99 vCPU-minutes.", "These runs were for 3 cuts of its faces together."]}}